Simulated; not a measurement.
{"formula": "AgZn2InS4", "space_group": "I-42m", "property": "point defect", "of": {"defect": "Co on Zn's site"}, "method": {"name": "HSE06 supercell at one k-point, with the atoms held where r²SCAN left them after a search in PBEsol, and corrected for its size", "program": "VASP 6.6.1, with our DFT code for the band gap and the permittivities, and pydefect 0.10.1 for the correction", "known_error": "Twelve levels of V to Ni in five semiconductors, none an oxide or halide, lay 0.2 eV too near the valence band on average and up to 0.75."}, "notes": ["Charges from +3 to −3 were calculated, in a supercell of 48 atoms whose images lie 10.5 Å apart. There, at one mean-value k-point, away from Γ, VASP relaxed 36 defect structures with PBEsol, and then, with r²SCAN, the best at each charge that the defect held. A relaxation stops, often at its first step in the second functional, once it is predicted to gain under 4 meV more in the first or 8 meV in the second, and that gain is counted. One that runs out of steps may have up to 50 meV left. The size correction (after Kumagai and Oba) uses a static permittivity of 9.1 to 9.3 by axis.", "VASP then ran HSE06 on four of the defect's structures and on the perfect cell, with the atoms held. Those are the states that were stable in r²SCAN or might become so, with any other spin that lay lowest in PBEsol but that neither of the two could hold, and the hybrid hasn't tested any other charge. The valence-band top is the perfect cell's highest level, moved by r²SCAN's step from its k-point to the true top, and the gap of 2.2 eV is HSE06's by our DFT code.", "Where Co has a partly filled d or f shell, its levels are less sure, since its structures and spins come from semilocal functionals, and a hybrid too can misplace such a shell.", "Only the nearest neighbours are listed, so longer bonds may be left out.", "The remaining notes are on the crystal's structure and ground state.", "r²SCAN puts Cu's and Ag's filled d levels too high, so such a compound's gap is typically 0.6 to 1.1 eV too narrow, and can close."], "structure": {"cell": {"a": 5.588, "c": 11.236}, "sites": [["Ag", "2a", 0, 0, 0], ["Zn", "4d", 0, 0.5, 0.25], ["In", "2b", 0, 0, 0.5], ["S", "8i", 0.2455, 0.2455, 0.3637]], "relaxed_in": "r²SCAN", "starting_structure": "a calculated one, made by putting other elements into a structure from the Materials Project or the Crystallography Open Database and relaxing it with the learned potential PET-OMat"}, "values": {"host_band_gap_eV": 2.18, "stable_charges": [0], "transition_levels": []}, "ground_state": {"method": "r²SCAN", "program": "our DFT code", "energy_above_hull_meV_per_atom": 18, "magnetic_order": "none"}, "notes_on_the_results": {"notes": ["The defect is neutral at every Fermi level, with no level found in the gap. No positive state was found to be stable in the gap (though the crossing (+1/0) lies only 0.18 eV inside the valence band). No negative state was found to be stable in the gap (though the crossing (0/−1) lies only 0.46 eV inside the conduction band).", "Counting from the valence-band top, the study from r²SCAN's energies, in the same gap, has (+1/0) at 0.25 eV. Not all of that study's levels are settled.", "At a charge of 0, with three unpaired electrons and 92% of the atoms' spin on one Co, it has 4 S at 2.31 Å, where Zn had 4 S at 2.35 Å.", "In HSE06 some of the charge is in a band at a charge of +3, so that state is left out."]}, "run_times": {"this_property": ["Our DFT code, r²SCAN single point (8 atoms, 75 k-points): 9 s on 4 vCPUs (AMD EPYC).", "Our DFT code, HSE06 single point (8 atoms, 75 k-points): 25 s on 16 vCPUs (AMD EPYC).", "Our DFT code, r²SCAN single point with band energies (8 atoms, 147 k-points, bands at 4 k-points): 10 s on 4 vCPUs (AMD EPYC).", "Our DFT code, r²SCAN DFPT Γ-point phonons, permittivity and Born charges with their ground state (8 atoms, 5×5×5 k-mesh, 7×7×7 k-mesh for the density and further k-points of its own for the field's response): 28 s on 16 vCPUs (AMD EPYC).", "pydefect, finite-size charge corrections, 44 runs: 2 to 4 s each on 4 vCPUs, summing to 1.9 min.", "Its runs, timed or not, include those on the perfect crystal, and the semilocal search for the defect's structures."]}}